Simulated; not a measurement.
{"formula": "Ti2Pd3", "space_group": "Cmcm", "property": "phonon-limited electrical resistivity", "method": {"name": "Harmonic phonons and their coupling to the electrons by linear response in r²SCAN, without spin–orbit coupling, and then the Boltzmann equation, whose result our own script scales to the converged plasma energy", "program": "dft", "known_error": "In our tests it gave 0.35 to 1.6 times the measured resistivities of 37 compounds, and typically 0.85 times."}, "notes": ["The mesh of phonons stands for a supercell 14 Å wide. The electrons' smearing of 0.4 eV, with which the phonons were calculated, can hide a weak charge-density wave. For the sums over the Fermi surface, the phonons and their coupling were interpolated onto a much denser mesh.", "The resistivity that is given without an axis is the inverse of the conductivity's mean over directions, the mean free path is a mean too, and the plasma energy a root mean square.", "In our tests on 20 superconductors, λ in r²SCAN was typically 1.5 times the value inferred from experiment."], "caution": "Some of these results are doubtful; see the notes after them.", "structure": {"cell": {"a": 14.291, "b": 4.69, "c": 4.599}, "sites": [["Ti", "8g", 0.1079, 0.2303, 0.25], ["Pd", "4c", 0, 0.7039, 0.25], ["Pd", "8g", 0.1946, 0.719, 0.25]], "relaxed_in": "r²SCAN", "starting_structure": "a measured one from the Crystallography Open Database"}, "values": {"resistivity_300K_microohm_cm": 49, "resistivity_by_axis_300K_microohm_cm": {"a": 63, "b": 45, "c": 44}, "resistivity_rise_300K_percent_per_K": 0.35, "resistivity_77K_microohm_cm": 9.0, "resistivity_of_8nm_wire_along_best_of_three_axes_300K_microohm_cm": 64, "current_weighted_mean_free_path_300K_nm": 4.3, "drude_lifetime_300K_fs": 11, "electronic_thermal_conductivity_by_wiedemann_franz_300K_W_per_m_K": 15, "plasma_energy_eV": 3.0, "plasma_energy_by_axis_eV": {"a": 2.7, "b": 3.1, "c": 3.3}, "root_mean_square_fermi_speed_1e6_m_per_s": 0.29, "states_of_both_spins_at_fermi_level_per_eV_per_atom": 0.64, "electron_phonon_coupling_lambda": 0.4, "transport_electron_phonon_coupling": 0.4, "phonon_energy_below_which_half_of_the_transport_coupling_lies_meV": 12, "phonon_energy_below_which_half_of_the_resistivity_at_77K_lies_meV": 9.3}, "ground_state": {"method": "r²SCAN", "program": "dft", "energy_above_hull_meV_per_atom": 0, "magnetic_order": "none"}, "notes_on_the_results": {"notes": ["In μΩ cm, the resistivity is 1207 times the transport coupling, λ_tr, over the square of the plasma energy in eV, times 0.97 for how fully 300 K excites the phonons, and times 0.99 for the rest: the current favours the states that scatter least, and the bands change within kT of the Fermi level. The rise with temperature and the value at 77 K are by Ziman's formula, which at 77 K lay 10 to 80% above the full Boltzmann equation in our tests.", "The wire is a square one along c, the best of three directions at right angles, whose walls scatter every electron diffusely. Wires in other directions may differ: in our two tests on cubic metals, they gave up to 7% more in NiAl, and about twice as much in ReO₃.", "The mean free path isn't scaled to the converged plasma energy, and its convergence with the mesh for the Fermi surface wasn't checked. With an eighth of the points on the mesh for the Fermi surface, the resistivity comes out 2% lower, and changes by up to 2% along single directions, and the wire's differs by 2%. The full mesh's density of states is within 3% of the converged one. The phonons' own mesh wasn't refined. The phonons were calculated directly at none of the wavevectors that would double the primitive cell, so an instability there could be missed."]}, "run_times": {"this_property": ["r²SCAN single point, 2 runs (10 atoms): 17 s (75 k-points) and 34 s (576 k-points) on 4 vCPUs (Intel Xeon).", "r²SCAN relaxation (10 atoms, 240 k-points, 3 steps): 6 s on 16 vCPUs (Intel Xeon).", "r²SCAN DFPT electron–phonon coupling with its ground state, Boltzmann resistivity and Eliashberg equations (10 atoms, 120 k-points, 15-point q-mesh, 3,240-point fine k- and q-mesh): 37 min on 60 vCPUs (Intel Xeon).", "Together these used 37 vCPU-hours."]}}